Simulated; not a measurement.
{"property": "adsorption energy", "adsorbate": "RuO4", "adsorbate_name": "ruthenium tetroxide", "adsorbate_formula": "O4Ru", "surface": "bare Ta(110)", "series": ["Adsorption of compounds of Ru on bare Ta(110), changing the ligands", "Adsorption of RuO4 on the close-packed faces of bare metals, changing the metal"], "definition": "The energy of the slab with one adsorbate, less those of the relaxed clean slab and the free adsorbate, so that a negative one means binding. It has no zero-point, thermal or spin–orbit term.", "method": "Plane-wave PAW DFT, with a dipole correction and Gaussian smearing of 0.2 eV, extrapolated to none. r²SCAN+rVV10 relaxed the slabs at a cutoff of 570 eV with a shifted 3×3 mesh. rev-vdW-DF2 and vdW-DF2 each relaxed the lowest structure and its references again, with no search of its own (so a looser form may be lower in it) and with the slab scaled to its own lattice, at 510 eV (570 for vdW-DF2). The free adsorbate is in a box, at Γ with 0.01 eV of smearing. The DFT code's cutoffs are the middle of a smooth edge, and its single points have its search for lower electronic states. The slab's runs have no spin, and that with the adsorbate was tested for a magnetic state.", "slab": "The slab was cut from the bulk crystal, with 4 atomic layers. The lowest 2 are held at the bulk's places. Its cell has 64 Ta, and one adsorbate on one side, which is 0.81 per nm².", "search": "The learned potential PET-MAD with D3 and another learned potential proposed poses from 208 starts and 48 further moves. DFT took a few steps in 11 trials, and went on to relax 7. The search was for the whole molecule, and didn't look for its reactions, whose products may lie much lower. Starts were put in contact, so a barrier may lie between the gas and a structure here.", "known_errors": "Against 21 measured energies of atoms, CH₃, CO and NO on late transition metals, most at a higher coverage than ours, r²SCAN+rVV10 failed our check. It missed them by 0.55 eV on average (23% of their mean), always binding too strongly, and changes between like cases by 0.14 eV (38%). The other methods' errors in the energies were 20% in rev-vdW-DF2, 8% in vdW-DF2 and 8% in RPBE. For CO and NO alone r²SCAN+rVV10's error was 51%, and it put CO on another site on 4 of 5 metals where it is measured on top. None of those adsorbates had Ru. Against the RPA on its own structures, on Cu, Ru, Mo and TiN, r²SCAN+rVV10 bound molecules more strongly by 0.42 eV on average (44%, in 38 cases), and atoms and radicals by 0.45 eV (12%, in 17). rev-vdW-DF2 did so by 21% and 13%. In 70 random cases, two searches that were at least as thorough as this one differed by over 0.05 eV in five (by up to 1.2 eV, or about 50%), and in a sixth only one of them found a minimum with the molecule whole. So a lower structure is missed in a few per cent or more. In 25 cases, 1.3 to 2 times the area moved the energy by 0.02 eV on average (1%), and 0.19 at most. On ten metallic faces two more held layers moved CO's and O's energies by 0.06 eV on average (2%), and by 0.13 at most.", "outcome": "No start stayed whole when DFT relaxed it, even one that began with no bond to the surface, so there is no value for the whole adsorbate. The rest is for the lowest product of those starts or of the same at other sites, which needn't be the lowest that there is.", "energy_of_that_product_eV": {"r²SCAN+rVV10": -16.89, "rev-vdW-DF2": -15.06, "vdW-DF2": -14.62}, "agreement": "The 3 functionals agree on the sign. They span 2.27 eV, or 13% of r²SCAN+rVV10's value.", "in_r²SCAN+rVV10": {"geometry": {"about": "A bond here is a distance within 0.4 Å of the sum of two covalent radii, or 0.3 Å with H.", "binding": "It is split into ORu (bonded to the surface's Ta) and 3 × O (bonded to the surface's Ta). Within the adsorbate 3 Ru–O bonds opened.", "bonds_to_the_surface": {"adsorbate Ru (which had bonds to 4 O) to surface Ta": {"ang": [2.36, 2.52], "bond_index_ICOBI": [1.24, 0.87]}, "adsorbate O (which had bonds to 1 Ru) to surface Ta": {"ang": [2.0, 2.0, 2.01, 2.01, 2.02, 2.05, 2.05, 2.06, 2.07, 2.13, 2.13], "bond_index_ICOBI": [0.68, 0.63, 0.66, 0.66, 0.62, 0.58, 0.6, 0.55, 0.52, 0.48, 0.47]}}, "height_of_its_lowest_O_over_the_outermost_Ta_ang": 1.09, "its_most_changed_bonds_free_and_adsorbed_ang": {"Ru–O": [[1.682, 1.971]]}, "largest_move_in_the_slab_but_for_H_ang": {"Ta": 0.33}, "shortest_distance_to_its_periodic_images_ang": 4.31}, "rVV10's_term_within_the_whole_eV": -0.54, "bader_charges_e": {"net_on_the_adsorbate's_atoms": -5.18, "at_its_closest_bonds_before_and_after": {"adsorbate Ru (which had bonds to 4 O)": [2.42, -0.25], "adsorbate O (which had bonds to 1 Ru)": [-0.61, -1.27], "surface Ta": [-0.13, 0.2]}}, "dipole_of_the_free_adsorbate_debye": 0.0, "work_function_clean_and_covered_eV": [4.98, 4.52], "d_band_centre_of_the_clean_site_from_the_fermi_level_eV": {"Ta": 1.24}, "other_relaxed_structures": [{"binding": "It is split into ORu (bonded to the surface's Ta) and 3 × O (bonded to the surface's Ta). Within the adsorbate 3 Ru–O bonds opened.", "energy_from_the_same_zero_eV": -16.83}], "structure": {"about": "In Å, from the slab's nearest atom, with z along the outward normal.", "cell_ang": [[11.41, 0.0, 0.0], [-3.803, 10.757, 0.0], [0.0, 0.0, 24.0]], "adsorbate": ["Ru -2.16 2.04 1.42", "O -0.31 -1.94 0.83", "O -1.63 0.15 1.24", "O 1.59 0.84 0.88", "O -3.58 4.53 0.85"], "nearest_atoms_of_the_slab": ["Ta 0.00 0.00 0.00", "Ta 1.16 -2.75 -0.28", "Ta -1.86 -2.64 -0.24", "Ta -2.07 5.32 -0.21", "Ta -2.97 -0.01 -0.27", "Ta 1.85 2.55 -0.21", "Ta -5.08 5.41 -0.26", "Ta 3.00 -0.16 -0.25", "Ta -3.93 2.74 -0.23", "Ta -0.96 2.84 -0.45", "Ta -1.00 -1.33 -2.55", "Ta -2.92 4.03 -2.57", "Ta 0.88 1.34 -2.55", "Ta 4.61 2.74 -0.35"]}}, "as_the_other_functionals_relaxed_it": {"rev-vdW-DF2": {"lattice_longer_by_percent": 0.2, "bond_from_its_Ru_to_Ta_ang": 2.38}, "vdW-DF2": {"lattice_longer_by_percent": 2.7, "bond_from_its_Ru_to_Ta_ang": 2.44}}, "orbital_levels_from_the_vacuum_eV": {"about": "An empty level within 1.2 eV of the vacuum is left out.", "r²SCAN+rVV10": {"free_adsorbate": {"highest_filled": -9.23, "lowest_empty": -5.73}}}, "runs_below": "They are those on the slab with its adsorbate, and any that ran out of memory. The references' had like inputs, and are left out with their warnings. The first steps were stopped after six on purpose, which the DFT code can call a failure.", "run_times": ["relaxations with a learned potential, and not DFT (69 atoms): 40 s on one shared H100.", "search for poses with the learned potential PET-MAD-S 1.6.0 and D3 (69 atoms): 654 s on 16 vCPUs (AMD EPYC).", "run in the DFT code that needed more memory, 15 runs: 177 to 841 s each on 8 vCPUs (AMD EPYC, Intel Xeon).", "r²SCAN+rVV10 first steps from several poses in the DFT code, 4 runs (69 atoms): 405 to 1,502 s each on 16 vCPUs (AMD EPYC, Intel Xeon).", "r²SCAN+rVV10 relaxation, 6 runs (69 atoms): 593 to 6,086 s each on 16 vCPUs (AMD EPYC, Intel Xeon).", "r²SCAN+rVV10 single point (69 atoms): 2,898 s on 16 vCPUs (Intel Xeon).", "r²SCAN+rVV10 single point (69 atoms): 940 s on 8 vCPUs (AMD EPYC).", "rev-vdW-DF2 relaxation (69 atoms): 424 s on 8 vCPUs (AMD EPYC).", "rev-vdW-DF2 single point (69 atoms): 224 s on 8 vCPUs (AMD EPYC).", "vdW-DF2 relaxation (69 atoms): 384 s on 16 vCPUs (AMD EPYC).", "vdW-DF2 single point (69 atoms): 255 s on 8 vCPUs (AMD EPYC)."]}